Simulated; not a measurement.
{"formula": "BiCu3S3", "space_group": "P2_12_12_1", "property": "point defect", "of": {"defect": "Cr on Cu's site", "site": ["Cu", "4a", 0.0645, 0.1734, 0.5962]}, "method": {"name": "HSE06 supercell at one k-point, with the atoms held where r²SCAN left them after a search in PBEsol, and corrected for its size", "program": "VASP 6.6.1, with our DFT code for the band gap and the permittivities, and pydefect 0.10.1 for the correction", "known_error": "Twelve levels of V to Ni in five semiconductors, none an oxide or halide, lay 0.2 eV too near the valence band on average and up to 0.75."}, "notes": ["Only the nearest neighbours are listed, so longer bonds may be left out.", "The remaining notes are on the crystal's structure and ground state.", "r²SCAN puts Cu's and Ag's filled d levels too high, so such a compound's gap is typically 0.6 to 1.1 eV too narrow, and can close.", "With spin–orbit coupling a gap in r²SCAN is usually too narrow, so it needn't be nearer the real one than the gap without."], "caution": "Some of these results are doubtful; see the notes after them.", "structure": {"cell": {"a": 6.659, "b": 7.73, "c": 10.46}, "sites": [["Bi", "4a", 0.1232, 0.1961, 0.263], ["Cu", "4a", 0.0256, 0.5599, 0.5417], ["Cu", "4a", 0.0645, 0.1734, 0.5962], ["Cu", "4a", 0.1282, 0.3637, 0.9145], ["S", "4a", 0.0932, 0.8088, 0.4271], ["S", "4a", 0.1019, 0.8271, 0.0585], ["S", "4a", 0.118, 0.5514, 0.7491]], "relaxed_in": "r²SCAN", "starting_structure": "a measured one from the Crystallography Open Database"}, "values": {"host_band_gap_eV": 1.71, "stable_charges": [1, 0, -1], "transition_levels": [{"charges": "+1/0", "above_valence_band_eV": 0.88, "below_conduction_band_eV": 0.83}, {"charges": "0/-1", "above_valence_band_eV": 1.5, "below_conduction_band_eV": 0.21}]}, "ground_state": {"method": "r²SCAN", "program": "our DFT code", "energy_above_hull_meV_per_atom": 12, "magnetic_order": "none"}, "notes_on_the_results": {"notes": ["Charges from +3 to −1 were calculated, in a supercell of 56 atoms whose images lie 10.2 Å apart. There, at one mean-value k-point, away from Γ, VASP relaxed 33 defect structures with PBEsol, and then, with r²SCAN, the best at each charge that the defect held. A relaxation stops, often at its first step in the second functional, once it is predicted to gain under 4 meV more in the first or 8 meV in the second, and that gain is counted. One that runs out of steps may have up to 50 meV left. The size correction (after Kumagai and Oba) uses a static permittivity of 12.9 to 15.9 by axis. Of three sites it is on the one that is lowest at a charge of +3, by 0.03 and 0.11 eV in PBEsol. Its other charges were started only there, and on another site its levels may differ.", "VASP then ran HSE06 on four of the defect's structures and on the perfect cell, with the atoms held. Those are the states that were stable in r²SCAN or might become so, with any other spin that lay lowest in PBEsol but that neither of the two could hold, and the hybrid hasn't tested any other charge. The valence-band top is the perfect cell's highest level, moved by r²SCAN's step from its k-point to the true top, and the gap of 1.7 eV is HSE06's by our DFT code. These values leave out spin–orbit coupling, which narrows the ground state's gap by 0.38 eV.", "As the Fermi level rises through the gap, the defect's charge goes from +1 to 0, then −1. (+1/0) lies 0.88 eV above the valence-band top and 0.83 eV below the conduction-band bottom. (0/−1) lies 1.50 eV above the valence-band top and 0.21 eV below the conduction-band bottom.", "Counting from the valence-band top, the study from r²SCAN's energies, in the same gap, has (+2/+1) at 0.33 eV; (+1/0) at 0.99 eV; (0/−1) at 1.45 eV.", "At a charge of +1, with four unpaired electrons and 93% of the atoms' spin on one Cr, it has 4 S at 2.35 to 2.53 Å and 1 Cu at 2.77 Å, where Cu had 3 S at 2.23 to 2.29 Å and 1 Cu at 2.72 Å (of which 1 Cu is now 3.36 Å away), and lies 0.7 Å off the site. At a charge of 0, with five unpaired electrons and 89% of the atoms' spin on one Cr, it has 4 S at 2.41 to 2.59 Å and 1 Cu at 2.76 Å, where Cu had 3 S at 2.23 to 2.29 Å and 1 Cu at 2.72 Å (of which 1 Cu is now 3.18 Å away), and lies 0.7 Å off the site. At a charge of −1, with four unpaired electrons and 88% of the atoms' spin on one Cr, it has 4 S at 2.31 to 2.63 Å and 1 Cu at 2.74 Å, where Cu had 3 S at 2.23 to 2.29 Å and 1 Cu at 2.72 Å (of which 1 Cu is now 3.51 Å away), and lies 0.9 Å off the site, and one S atom has moved 0.8 Å off its site.", "At a charge of −1 at least one starting structure didn't settle, or rearranged the whole cell, and is left out. Where Cr has a partly filled d or f shell, its levels are less sure, since its structures and spins come from semilocal functionals, and a hybrid too can misplace such a shell.", "The remaining notes are on the crystal's structure and ground state.", "The ground state's band edges weren't searched for again with spin–orbit coupling, so its gap with that may be too wide."]}, "run_times": {"this_property": ["Our DFT code, r²SCAN single point (28 atoms, 24 k-points): 42 s on 4 vCPUs (AMD EPYC).", "Our DFT code, HSE06 single point with band energies (28 atoms, 36 k-points, bands at 4 k-points): 11 min on 32 vCPUs (Intel Xeon).", "Our DFT code, r²SCAN single point with band energies (28 atoms, 54 k-points, bands at 4 k-points): 18 s on 16 vCPUs (Intel Xeon).", "Our DFT code, r²SCAN DFPT Γ-point phonons, permittivity and Born charges with their ground state (28 atoms, 54 k-points, further k-points of its own for the field's response): 6.0 min on 16 vCPUs (AMD EPYC).", "pydefect, finite-size charge corrections, 35 runs: 2 to 4 s each on 4 vCPUs, summing to 86 s.", "Its runs, timed or not, include those on the perfect crystal, and the semilocal search for the defect's structures."]}}